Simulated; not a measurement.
{"formula": "Bi2Ga2Al2O9", "space_group": "Pbam", "property": "refractive index and optical absorption", "method": {"name": "r²SCAN by independent particles, moved to HSE06's gap, without excitons, local fields, phonons or spin–orbit coupling", "program": "dft", "known_error": "In our tests on 54 crystals with direct gaps over 1.2 eV, it missed the refractive index measured below the gap by 3% on average, while Abbe numbers were about a quarter too high, and absorption near the edge was often only half the measured."}, "notes": ["If p, d or f levels of Bi form a band edge, spin–orbit coupling mixes them, which can brighten a weak or forbidden transition, though not one that parity forbids, and can shrink the spread between polarisations.", "The onsets share the error of HSE06's gap. In our tests on 56 compounds of Tl, Pb or Bi, HSE06 without spin–orbit coupling missed the measured gap by 0.5 eV on average, and was usually too wide.", "Coordinates of k are in the reciprocal axes of the conventional cell.", "The remaining notes are on the crystal's structure and ground state.", "With spin–orbit coupling a gap in r²SCAN is usually too narrow, so it needn't be nearer the real one than the gap without."], "caution": "Some of these results are doubtful; see the notes after them.", "values": {"refractive_index_at_long_wavelengths": 1.98, "electronic_permittivity": 3.92, "refractive_index_at_589_nm": 2.02, "refractive_index_at_589_nm_by_polarisation": {"along a": 2.03, "along b": 2.04, "along c": 2.01}, "birefringence_at_long_wavelengths": 0.026, "birefringence_at_589_nm": 0.028, "abbe_number": 31, "onset_of_direct_absorption_at_1_per_μm_eV": 4.91, "onset_above_band_gap_eV": 0.58, "onset_of_direct_absorption_at_10_per_μm_eV": 5.44, "direct_absorption_at_589_nm_per_μm": 0, "efficiency_of_an_ideal_solar_cell_0.5_μm_thick_by_direct_absorption_percent": 0.0}, "structure": {"cell": {"a": 7.843, "b": 8.255, "c": 5.833}, "sites": [["Bi", "4g", 0.1766, 0.3276, 0], ["Ga", "4e", 0, 0, 0.2614], ["Al", "4h", 0.1455, 0.6591, 0.5], ["O", "2d", 0, 0.5, 0.5], ["O", "4g", 0.1489, 0.0646, 0], ["O", "4h", 0.142, 0.0887, 0.5], ["O", "8i", 0.1272, 0.7863, 0.251]], "relaxed_in": "r²SCAN", "starting_structure": "a calculated one from the Alexandria database"}, "ground_state": {"method": "r²SCAN", "program": "dft", "energy_above_hull_meV_per_atom": 13, "magnetic_order": "none"}, "notes_on_the_results": {"notes": ["Every transition is moved up by 0.80 eV, which makes the least direct gap 4.39 eV, as in HSE06. The band gap in HSE06 is 4.33 eV, and without phonons nothing is absorbed between the two.", "The transition across r²SCAN's least direct gap, at the zone-boundary point k = (0, 0, 0.5), is forbidden or nearly so: its Kane energy 2|p|²/m is under 0.01 eV. The first transition at that point whose mean Kane energy is 1 eV or more lies 0.53 eV higher.", "Direct absorption that is under 1 per μm, but can still matter in a thick piece, begins at the least direct gap of 4.39 eV.", "Some polarisation reaches 1 per μm at 4.79 eV, and at 5.05 eV all of them do, a spread of 0.26 eV. By axis, it is first reached at 4.79 eV along a, 5.05 eV along b and 4.89 eV along c.", "Up to 11 eV, the mean ε₂, smoothed by 0.1 eV, has a peak of 5.5 at 6.9 eV.", "Spin–orbit coupling, which is left out, narrows the least direct gap by 0.19 eV, and may move the onsets by as much.", "The remaining notes are on the crystal's structure and ground state.", "The crystal lies 13 meV per atom above another structure of this formula, one from the Materials Project in space group Pbam too but with its atoms arranged differently.", "Without spin–orbit coupling, a wide gap in r²SCAN of an oxide of Bi is typically within about 10% of the measured edge of absorption."]}, "run_times": {"this_property": ["HSE06 single point with band energies (30 atoms, 16 k-points, bands at 2 k-points): 24 s on 16 vCPUs (AMD EPYC).", "r²SCAN single point with independent-particle optics (30 atoms, 48 k-points, 24-point k-mesh for the optics, 200 bands, k·p interpolation between the k-points): 1.8 min on 4 vCPUs (AMD EPYC).", "r²SCAN single point with independent-particle optics (30 atoms, 48 k-points, 1 k-point for the optics, 50 empty bands): 35 s on 4 vCPUs (AMD EPYC).", "Together these used 16 vCPU-minutes."]}}